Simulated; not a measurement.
{"material": "amorphous Zr₀.₇Er₀.₃O₁.₈₅ on 4H-SiC", "family": "amorphous insulators on GaN and silicon carbide", "design": {"channel": "4H-SiC", "host": "Zr", "guest": "Er", "share": 0.3, "nitrogen": 0}, "what": "one periodic stack of amorphous Zr₀.₇Er₀.₃O₁.₈₅ and 4H-SiC(0001), with two interfaces", "formula": "Er10Zr23C120H24O73Si120", "method": "Quenched from the melt with the learned potential PET-MAD, and partly relaxed in r²SCAN (our DFT code) with the channel's inner planes held. The barriers use this stack's line-up, HSE06 edges for the channel, and dielectric-dependent PBE0 edges for the vibrating glass. The channel is two mirrored halves, whose backs are capped with hydrogen and face each other across a gap.", "check_against_measurements": {"summary": "Barriers for holes were compared with 18 photoemission values from three groups, mostly of simple oxides on GaN. A change of insulator within one group's values was 0.63 eV off, against 1.03 eV for predicting no change, but among the metal oxides alone it was hardly better than predicting no change. Barriers for electrons failed the same check (1.6 eV off, no better than no change), and oxynitrides, the interface's own dipole and the other properties are unchecked.", "properties": {"barrier for holes": {"bar": "missed, with an error in a change of 0.63 eV, where 0.5 was allowed and predicting no change gives 1.03", "least_change_taken_as_resolved": "0.65 eV"}}, "failed": {"barrier for electrons": "an error in a change of 1.63 eV, against a bar of 0.50 and 1.60 for predicting no change"}}, "known_limit": "Against 12 measured cases on GaN and SiC, ten of this method's conduction edges were within about 0.8 eV, as often high as low. MgO's was about 3 eV too low, and that of an oxide of Al and Ti 1.5 eV too high. So a change in the barrier for electrons between insulators was no better than predicting none. Where our DFT code holds a lanthanide's 4f shell in the core, it uses pslibrary's PAW files with an added f projector. That projector was set by agreement with VASP, so a repeat in VASP isn't wholly independent.", "caveats": ["The learned potential treated Er as Y. DFT has Er with its 4f shell in the core, so the edges leave out any 4f levels.", "By our own rule, a cell is partly crystallised if its cations' strongest Bragg peak is over half a perfect crystal's. Glassy ones have 0.15 to 0.4 of it, and some lie between.", "The hybrid's gaps of these glasses can miss those of real films by about 2 eV either way. Silica's is 9.9 eV against a measured 8.9 (Afanas'ev and Stesmans, 2000), and MgO's barriers on GaN are 2.3 eV for holes and 0.1 for electrons, against a measured 1.2 and 2.8 (Supardan and colleagues, 2019)."], "quench_ps": 13.8, "partly_crystallised": false, "strongest_bragg_peak_of_the_cations": 0.281, "barriers_ev": {"electrons": 0.309, "holes": 2.329}, "r2scan_gap_at_one_k_point_ev": 2.625, "largest_force_left_ev_angstrom": 0.295, "structure_from_learned_potential": {"lattice_angstrom": [[9.228, 5.328, 0.0], [-9.228, 5.328, 0.0], [0.0, 0.0, 44.413]], "sites_fractional": [["Si", 0.0069, 0.5062, 0.6154], ["Si", 0.1677, 0.8383, 0.6169], ["Si", 0.003, 0.0061, 0.6192], ["Si", 0.1649, 0.3365, 0.6165], ["Si", 0.3353, 0.6742, 0.6182], ["Si", 0.3327, 0.1701, 0.6162], ["Si", 0.4988, 0.5046, 0.6172], ["Si", 0.6699, 0.8392, 0.617], ["Si", 0.4999, 0.0046, 0.6165], ["Si", 0.6685, 0.3374, 0.6177], ["Si", 0.8305, 0.6671, 0.6192], ["Si", 0.8338, 0.1713, 0.6165], ["C", 0.1717, 0.6744, 0.6024], ["C", 0.3336, 0.0044, 0.6023], ["C", 0.1664, 0.1699, 0.6029], ["C", 0.3329, 0.5047, 0.6037], ["C", 0.5021, 0.8376, 0.6032], ["C", 0.501, 0.338, 0.6036], ["C", 0.6666, 0.6691, 0.6035], ["C", 0.8367, 0.0045, 0.6034], ["C", 0.6669, 0.1709, 0.6031], ["C", 0.8349, 0.5038, 0.6035], ["C", 0.9974, 0.8357, 0.6047], ["C", 0.0004, 0.336, 0.6018], ["Si", 0.168, 0.6683, 0.5602], ["Si", 0.3332, 0.0005, 0.5602], ["Si", 0.166, 0.1667, 0.5604], ["Si", 0.3332, 0.501, 0.5607], ["Si", 0.5001, 0.8337, 0.5606], ["Si", 0.5003, 0.3342, 0.5606], ["Si", 0.6668, 0.6669, 0.5607], ["Si", 0.8343, 0.0007, 0.5607], ["Si", 0.6668, 0.1676, 0.5604], ["Si", 0.8334, 0.5009, 0.5607], ["Si", 0.9989, 0.8336, 0.5612], ["Si", 0.9999, 0.3334, 0.56], ["C", 0.1667, 0.5, 0.5463], ["C", 0.3333, 0.8333, 0.5463], ["C", 0.1667, 1.0, 0.5463], ["C", 0.3333, 0.3333, 0.5463], ["C", 0.5, 0.6667, 0.5463], ["C", 0.5, 0.1667, 0.5463], ["C", 0.6667, 0.5, 0.5463], ["C", 0.8333, 0.8333, 0.5463], ["C", 0.6667, 1.0, 0.5463], ["C", 0.8333, 0.3333, 0.5463], ["C", 0.0, 0.6667, 0.5463], ["C", 0.0, 0.1667, 0.5463], ["Si", 0.1667, 0.5, 0.5036], ["Si", 0.3333, 0.8333, 0.5036], ["Si", 0.1667, 1.0, 0.5036], ["Si", 0.3333, 0.3333, 0.5036], ["Si", 0.5, 0.6667, 0.5036], ["Si", 0.5, 0.1667, 0.5036], ["Si", 0.6667, 0.5, 0.5036], ["Si", 0.8333, 0.8333, 0.5036], ["Si", 0.6667, 1.0, 0.5036], ["Si", 0.8333, 0.3333, 0.5036], ["Si", 0.0, 0.6667, 0.5036], ["Si", 0.0, 0.1667, 0.5036], ["C", 0.1667, 0.6667, 0.4894], ["C", 0.3333, 0.0, 0.4894], ["C", 0.1667, 0.1667, 0.4894], ["C", 0.3333, 0.5, 0.4894], ["C", 0.5, 0.8333, 0.4894], ["C", 0.5, 0.3333, 0.4894], ["C", 0.6667, 0.6667, 0.4894], ["C", 0.8333, 0.0, 0.4894], ["C", 0.6667, 0.1667, 0.4894], ["C", 0.8333, 0.5, 0.4894], ["C", 0.0, 0.8333, 0.4894], ["C", 0.0, 0.3333, 0.4894], ["Si", 0.1667, 0.6667, 0.4469], ["Si", 0.3333, 0.0, 0.4469], ["Si", 0.1667, 0.1667, 0.4469], ["Si", 0.3333, 0.5, 0.4469], ["Si", 0.5, 0.8333, 0.4469], ["Si", 0.5, 0.3333, 0.4469], ["Si", 0.6667, 0.6667, 0.4469], ["Si", 0.8333, 0.0, 0.4469], ["Si", 0.6667, 0.1667, 0.4469], ["Si", 0.8333, 0.5, 0.4469], ["Si", 0.0, 0.8333, 0.4469], ["Si", 0.0, 0.3333, 0.4469], ["C", 1.0, 0.5, 0.4329], ["C", 0.1667, 0.8333, 0.4329], ["C", 0.0, 0.0, 0.4329], ["C", 0.1667, 0.3333, 0.4329], ["C", 0.3333, 0.6667, 0.4329], ["C", 0.3333, 0.1667, 0.4329], ["C", 0.5, 0.5, 0.4329], ["C", 0.6667, 0.8333, 0.4329], ["C", 0.5, 1.0, 0.4329], ["C", 0.6667, 0.3333, 0.4329], ["C", 0.8333, 0.6667, 0.4329], ["C", 0.8333, 0.1667, 0.4329], ["Si", 1.0, 0.5, 0.3903], ["Si", 0.1667, 0.8333, 0.3903], ["Si", 0.0, 0.0, 0.3903], ["Si", 0.1667, 0.3333, 0.3903], ["Si", 0.3333, 0.6667, 0.3903], ["Si", 0.3333, 0.1667, 0.3903], ["Si", 0.5, 0.5, 0.3903], ["Si", 0.6667, 0.8333, 0.3903], ["Si", 0.5, 1.0, 0.3903], ["Si", 0.6667, 0.3333, 0.3903], ["Si", 0.8333, 0.6667, 0.3903], ["Si", 0.8333, 0.1667, 0.3903], ["C", 0.1667, 0.6667, 0.3761], ["C", 0.3333, 0.0, 0.3761], ["C", 0.1667, 0.1667, 0.3761], ["C", 0.3333, 0.5, 0.3761], ["C", 0.5, 0.8333, 0.3761], ["C", 0.5, 0.3333, 0.3761], ["C", 0.6667, 0.6667, 0.3761], ["C", 0.8333, 0.0, 0.3761], ["C", 0.6667, 0.1667, 0.3761], ["C", 0.8333, 0.5, 0.3761], ["C", 0.0, 0.8333, 0.3761], ["C", 0.0, 0.3333, 0.3761], ["H", 0.1667, 0.6667, 0.352], ["H", 0.3333, 0.0, 0.352], ["H", 0.1667, 0.1667, 0.352], ["H", 0.3333, 0.5, 0.352], ["H", 0.5, 0.8333, 0.352], ["H", 0.5, 0.3333, 0.352], ["H", 0.6667, 0.6667, 0.352], ["H", 0.8333, 0.0, 0.352], ["H", 0.6667, 0.1667, 0.352], ["H", 0.8333, 0.5, 0.352], ["H", 0.0, 0.8333, 0.352], ["H", 0.0, 0.3333, 0.352], ["Si", 0.9985, 0.4977, 0.0015], ["Si", 0.1688, 0.8386, 0.0005], ["Si", 0.9983, 0.9999, 0.0002], ["Si", 0.1633, 0.3305, 0.0], ["Si", 0.3332, 0.669, 0.9997], ["Si", 0.3286, 0.1667, 0.9997], ["Si", 0.5004, 0.5008, 0.9983], ["Si", 0.6685, 0.8301, 0.9989], ["Si", 0.4987, 0.0022, 0.9988], ["Si", 0.664, 0.3354, 0.9994], ["Si", 0.8394, 0.6703, 0.0013], ["Si", 0.8307, 0.1681, 0.9986], ["C", 0.1661, 0.6674, 0.014], ["C", 0.3346, 0.0036, 0.0142], ["C", 0.1642, 0.1665, 0.0146], ["C", 0.333, 0.5002, 0.0129], ["C", 0.5014, 0.8345, 0.0131], ["C", 0.4976, 0.3341, 0.0132], ["C", 0.6674, 0.6648, 0.0137], ["C", 0.831, 0.0006, 0.013], ["C", 0.6656, 0.1691, 0.0133], ["C", 0.8323, 0.4995, 0.0145], ["C", 0.0018, 0.8365, 0.0151], ["C", 0.9983, 0.3314, 0.0143], ["Si", 0.1668, 0.6669, 0.0566], ["Si", 0.3338, 0.0009, 0.0565], ["Si", 0.1662, 0.1665, 0.0568], ["Si", 0.3336, 0.5001, 0.0561], ["Si", 0.5004, 0.8337, 0.0561], ["Si", 0.4996, 0.3335, 0.0562], ["Si", 0.6664, 0.6662, 0.0564], ["Si", 0.8326, 0.0002, 0.0561], ["Si", 0.6664, 0.167, 0.0561], ["Si", 0.8328, 0.4996, 0.0569], ["Si", 0.0004, 0.8342, 0.057], ["Si", 0.9995, 0.3325, 0.0567], ["C", 0.1667, 0.5, 0.0707], ["C", 0.3333, 0.8333, 0.0707], ["C", 0.1667, 1.0, 0.0707], ["C", 0.3333, 0.3333, 0.0707], ["C", 0.5, 0.6667, 0.0707], ["C", 0.5, 0.1667, 0.0707], ["C", 0.6667, 0.5, 0.0707], ["C", 0.8333, 0.8333, 0.0707], ["C", 0.6667, 1.0, 0.0707], ["C", 0.8333, 0.3333, 0.0707], ["C", 0.0, 0.6667, 0.0707], ["C", 0.0, 0.1667, 0.0707], ["Si", 0.1667, 0.5, 0.1134], ["Si", 0.3333, 0.8333, 0.1134], ["Si", 0.1667, 1.0, 0.1134], ["Si", 0.3333, 0.3333, 0.1134], ["Si", 0.5, 0.6667, 0.1134], ["Si", 0.5, 0.1667, 0.1134], ["Si", 0.6667, 0.5, 0.1134], ["Si", 0.8333, 0.8333, 0.1134], ["Si", 0.6667, 1.0, 0.1134], ["Si", 0.8333, 0.3333, 0.1134], ["Si", 0.0, 0.6667, 0.1134], ["Si", 0.0, 0.1667, 0.1134], ["C", 0.1667, 0.6667, 0.1276], ["C", 0.3333, 0.0, 0.1276], ["C", 0.1667, 0.1667, 0.1276], ["C", 0.3333, 0.5, 0.1276], ["C", 0.5, 0.8333, 0.1276], ["C", 0.5, 0.3333, 0.1276], ["C", 0.6667, 0.6667, 0.1276], ["C", 0.8333, 0.0, 0.1276], ["C", 0.6667, 0.1667, 0.1276], ["C", 0.8333, 0.5, 0.1276], ["C", 0.0, 0.8333, 0.1276], ["C", 0.0, 0.3333, 0.1276], ["Si", 0.1667, 0.6667, 0.1701], ["Si", 0.3333, 0.0, 0.1701], ["Si", 0.1667, 0.1667, 0.1701], ["Si", 0.3333, 0.5, 0.1701], ["Si", 0.5, 0.8333, 0.1701], ["Si", 0.5, 0.3333, 0.1701], ["Si", 0.6667, 0.6667, 0.1701], ["Si", 0.8333, 0.0, 0.1701], ["Si", 0.6667, 0.1667, 0.1701], ["Si", 0.8333, 0.5, 0.1701], ["Si", 0.0, 0.8333, 0.1701], ["Si", 0.0, 0.3333, 0.1701], ["C", 1.0, 0.5, 0.1841], ["C", 0.1667, 0.8333, 0.1841], ["C", 0.0, 0.0, 0.1841], ["C", 0.1667, 0.3333, 0.1841], ["C", 0.3333, 0.6667, 0.1841], ["C", 0.3333, 0.1667, 0.1841], ["C", 0.5, 0.5, 0.1841], ["C", 0.6667, 0.8333, 0.1841], ["C", 0.5, 1.0, 0.1841], ["C", 0.6667, 0.3333, 0.1841], ["C", 0.8333, 0.6667, 0.1841], ["C", 0.8333, 0.1667, 0.1841], ["Si", 1.0, 0.5, 0.2268], ["Si", 0.1667, 0.8333, 0.2268], ["Si", 0.0, 0.0, 0.2268], ["Si", 0.1667, 0.3333, 0.2268], ["Si", 0.3333, 0.6667, 0.2268], ["Si", 0.3333, 0.1667, 0.2268], ["Si", 0.5, 0.5, 0.2268], ["Si", 0.6667, 0.8333, 0.2268], ["Si", 0.5, 1.0, 0.2268], ["Si", 0.6667, 0.3333, 0.2268], ["Si", 0.8333, 0.6667, 0.2268], ["Si", 0.8333, 0.1667, 0.2268], ["C", 0.1667, 0.6667, 0.241], ["C", 0.3333, 0.0, 0.241], ["C", 0.1667, 0.1667, 0.241], ["C", 0.3333, 0.5, 0.241], ["C", 0.5, 0.8333, 0.241], ["C", 0.5, 0.3333, 0.241], ["C", 0.6667, 0.6667, 0.241], ["C", 0.8333, 0.0, 0.241], ["C", 0.6667, 0.1667, 0.241], ["C", 0.8333, 0.5, 0.241], ["C", 0.0, 0.8333, 0.241], ["C", 0.0, 0.3333, 0.241], ["H", 0.1667, 0.6667, 0.2651], ["H", 0.3333, 0.0, 0.2651], ["H", 0.1667, 0.1667, 0.2651], ["H", 0.3333, 0.5, 0.2651], ["H", 0.5, 0.8333, 0.2651], ["H", 0.5, 0.3333, 0.2651], ["H", 0.6667, 0.6667, 0.2651], ["H", 0.8333, 0.0, 0.2651], ["H", 0.6667, 0.1667, 0.2651], ["H", 0.8333, 0.5, 0.2651], ["H", 0.0, 0.8333, 0.2651], ["H", 0.0, 0.3333, 0.2651], ["O", 0.0201, 0.0259, 0.657], ["O", 0.9891, 0.4874, 0.9643], ["O", 0.6366, 0.2008, 0.9105], ["Zr", 0.4356, 0.871, 0.688], ["O", 0.8147, 0.3329, 0.828], ["O", 0.1497, 0.5399, 0.9095], ["Er", 0.5605, 0.1626, 0.7441], ["O", 0.7331, 0.7421, 0.8983], ["O", 0.5477, 0.1957, 0.8524], ["Zr", 0.2909, 0.4968, 0.9325], ["Zr", 0.8082, 0.9226, 0.872], ["Zr", 0.0402, 0.4639, 0.7452], ["O", 0.9865, 0.3702, 0.7048], ["O", 0.2719, 0.9209, 0.8281], ["Zr", 0.2694, 0.3658, 0.8202], ["O", 0.9072, 0.0736, 0.7215], ["O", 0.4833, 0.4956, 0.7145], ["O", 0.8284, 0.1849, 0.9616], ["O", 0.1333, 0.6578, 0.7763], ["Zr", 0.0987, 0.1472, 0.7469], ["O", 0.251, 0.5383, 0.7349], ["O", 0.6829, 0.3897, 0.7195], ["O", 0.0015, 0.0412, 0.8932], ["O", 0.7832, 0.0631, 0.8408], ["O", 0.3851, 0.1331, 0.7111], ["O", 0.4834, 0.4323, 0.8367], ["Zr", 0.6207, 0.3602, 0.8246], ["O", 0.6679, 0.9788, 0.8922], ["Zr", 0.9525, 0.5685, 0.8078], ["O", 0.5696, 0.4567, 0.9001], ["O", 0.5879, 0.0175, 0.7152], ["O", 0.2777, 0.3222, 0.9122], ["O", 0.1586, 0.3356, 0.6536], ["O", 0.4944, 0.509, 0.6554], ["O", 0.841, 0.9648, 0.7857], ["O", 0.1837, 0.2493, 0.7079], ["Zr", 0.7898, 0.7749, 0.8073], ["O", 0.8457, 0.5332, 0.9175], ["Er", 0.465, 0.2428, 0.9242], ["Er", 0.6923, 0.9254, 0.7432], ["O", 0.6717, 0.8146, 0.962], ["O", 0.5181, 0.2465, 0.788], ["O", 0.0261, 0.5145, 0.6512], ["O", 0.4925, 0.0021, 0.6531], ["O", 0.1712, 0.8431, 0.9643], ["O", 0.6621, 0.3446, 0.9617], ["O", 0.0996, 0.6069, 0.8408], ["Zr", 0.3131, 0.0791, 0.7991], ["O", 0.6434, 0.7474, 0.8418], ["O", 0.5174, 0.7467, 0.7044], ["Zr", 0.5216, 0.5799, 0.872], ["O", 0.4972, 0.0014, 0.9623], ["O", 0.5051, 0.504, 0.9604], ["O", 0.3159, 0.1706, 0.9628], ["Zr", 0.7086, 0.1685, 0.8695], ["O", 0.0611, 0.3063, 0.8312], ["Er", 0.0641, 0.6708, 0.9355], ["Zr", 0.1351, 0.8328, 0.7475], ["O", 0.9765, 0.6198, 0.7256], ["O", 0.7867, 0.5772, 0.8269], ["O", 0.3171, 0.5504, 0.7983], ["Zr", 0.8198, 0.3317, 0.9335], ["O", 0.8114, 0.6539, 0.6569], ["O", 0.3291, 0.171, 0.6533], ["O", 0.3003, 0.4981, 0.86], ["Zr", 0.7014, 0.6059, 0.9324], ["O", 0.0746, 0.9513, 0.7203], ["O", 0.1389, 0.0086, 0.7733], ["O", 0.9346, 0.8802, 0.8408], ["O", 0.2383, 0.1616, 0.8317], ["O", 0.7706, 0.73, 0.7209], ["Zr", 0.7724, 0.5738, 0.7465], ["O", 0.002, 0.0043, 0.9635], ["O", 0.4584, 0.6539, 0.9088], ["O", 0.3419, 0.682, 0.6556], ["Er", 0.3402, 0.7695, 0.7999], ["O", 0.694, 0.1049, 0.7732], ["Zr", 0.653, 0.6876, 0.6835], ["Er", 0.4957, 0.3266, 0.6858], ["O", 0.8569, 0.6781, 0.9645], ["O", 0.0151, 0.2773, 0.7673], ["Er", 0.153, 0.9893, 0.8627], ["O", 0.84, 0.1729, 0.6532], ["Zr", 0.0904, 0.4505, 0.8659], ["Zr", 0.2035, 0.0022, 0.6844], ["O", 0.6704, 0.3443, 0.6549], ["O", 0.6775, 0.8389, 0.6539], ["Er", 0.2948, 0.4973, 0.6883], ["O", 0.1602, 0.3252, 0.9627], ["O", 0.855, 0.4367, 0.772], ["O", 0.6334, 0.5912, 0.7763], ["O", 0.1719, 0.8527, 0.6534], ["Er", 0.5468, 0.8703, 0.9339], ["Zr", 0.426, 0.5519, 0.7593], ["Zr", 0.1351, 0.1258, 0.9312], ["O", 0.2903, 0.3124, 0.7745], ["Er", 0.8738, 0.4866, 0.6822], ["O", 0.9268, 0.7234, 0.7789], ["Zr", 0.8573, 0.1744, 0.8012], ["Zr", 0.9837, 0.1814, 0.6827], ["O", 0.2545, 0.8482, 0.7089], ["O", 0.2541, 0.0534, 0.907], ["O", 0.5047, 0.765, 0.7692], ["O", 0.3461, 0.9451, 0.7683], ["O", 0.9006, 0.3091, 0.89], ["O", 0.3332, 0.669, 0.9622]]}, "structure_after_r2scan": {"lattice_angstrom": [[9.228, 5.328, 0.0], [-9.228, 5.328, 0.0], [0.0, 0.0, 44.413]], "sites_fractional": [["Si", 0.005, 0.5052, 0.6168], ["Si", 0.1683, 0.8354, 0.6168], ["Si", 0.0029, 0.0001, 0.6178], ["Si", 0.1646, 0.3321, 0.6177], ["Si", 0.3347, 0.6691, 0.618], ["Si", 0.3326, 0.166, 0.6169], ["Si", 0.4996, 0.5007, 0.6172], ["Si", 0.6689, 0.8365, 0.6174], ["Si", 0.5001, 0.0013, 0.6167], ["Si", 0.6688, 0.335, 0.6176], ["Si", 0.8316, 0.6656, 0.6181], ["Si", 0.8354, 0.1714, 0.6178], ["C", 0.1706, 0.6705, 0.6029], ["C", 0.3343, 0.0019, 0.6025], ["C", 0.167, 0.1671, 0.6032], ["C", 0.3325, 0.5, 0.6041], ["C", 0.5015, 0.8346, 0.6033], ["C", 0.5008, 0.3344, 0.6039], ["C", 0.666, 0.6675, 0.6033], ["C", 0.8364, 0.0033, 0.6042], ["C", 0.6679, 0.1683, 0.6035], ["C", 0.8345, 0.5014, 0.6033], ["C", 0.9988, 0.8325, 0.6037], ["C", 0.0013, 0.3354, 0.603], ["Si", 0.1677, 0.6675, 0.5605], ["Si", 0.3334, 0.0002, 0.5603], ["Si", 0.1664, 0.1665, 0.5606], ["Si", 0.3329, 0.4999, 0.5608], ["Si", 0.5, 0.8332, 0.5606], ["Si", 0.5002, 0.3335, 0.5607], ["Si", 0.6663, 0.6666, 0.5606], ["Si", 0.834, 0.0007, 0.5609], ["Si", 0.6671, 0.1671, 0.5607], ["Si", 0.8334, 0.5003, 0.5607], ["Si", 0.9994, 0.8329, 0.5608], ["Si", 0.0002, 0.3334, 0.5606], ["C", 0.1667, 0.5, 0.5463], ["C", 0.3333, 0.8333, 0.5463], ["C", 0.1667, 1.0, 0.5463], ["C", 0.3333, 0.3333, 0.5463], ["C", 0.5, 0.6667, 0.5463], ["C", 0.5, 0.1667, 0.5463], ["C", 0.6667, 0.5, 0.5463], ["C", 0.8333, 0.8333, 0.5463], ["C", 0.6667, 1.0, 0.5463], ["C", 0.8333, 0.3333, 0.5463], ["C", 0.0, 0.6667, 0.5463], ["C", 0.0, 0.1667, 0.5463], ["Si", 0.1667, 0.5, 0.5036], ["Si", 0.3333, 0.8333, 0.5036], ["Si", 0.1667, 1.0, 0.5036], ["Si", 0.3333, 0.3333, 0.5036], ["Si", 0.5, 0.6667, 0.5036], ["Si", 0.5, 0.1667, 0.5036], ["Si", 0.6667, 0.5, 0.5036], ["Si", 0.8333, 0.8333, 0.5036], ["Si", 0.6667, 1.0, 0.5036], ["Si", 0.8333, 0.3333, 0.5036], ["Si", 0.0, 0.6667, 0.5036], ["Si", 0.0, 0.1667, 0.5036], ["C", 0.1667, 0.6667, 0.4894], ["C", 0.3333, 0.0, 0.4894], ["C", 0.1667, 0.1667, 0.4894], ["C", 0.3333, 0.5, 0.4894], ["C", 0.5, 0.8333, 0.4894], ["C", 0.5, 0.3333, 0.4894], ["C", 0.6667, 0.6667, 0.4894], ["C", 0.8333, 0.0, 0.4894], ["C", 0.6667, 0.1667, 0.4894], ["C", 0.8333, 0.5, 0.4894], ["C", 0.0, 0.8333, 0.4894], ["C", 0.0, 0.3333, 0.4894], ["Si", 0.1667, 0.6667, 0.4469], ["Si", 0.3333, 0.0, 0.4469], ["Si", 0.1667, 0.1667, 0.4469], ["Si", 0.3333, 0.5, 0.4469], ["Si", 0.5, 0.8333, 0.4469], ["Si", 0.5, 0.3333, 0.4469], ["Si", 0.6667, 0.6667, 0.4469], ["Si", 0.8333, 0.0, 0.4469], ["Si", 0.6667, 0.1667, 0.4469], ["Si", 0.8333, 0.5, 0.4469], ["Si", 0.0, 0.8333, 0.4469], ["Si", 0.0, 0.3333, 0.4469], ["C", 1.0, 0.5, 0.4329], ["C", 0.1667, 0.8333, 0.4329], ["C", 0.0, 0.0, 0.4329], ["C", 0.1667, 0.3333, 0.4329], ["C", 0.3333, 0.6667, 0.4329], ["C", 0.3333, 0.1667, 0.4329], ["C", 0.5, 0.5, 0.4329], ["C", 0.6667, 0.8333, 0.4329], ["C", 0.5, 1.0, 0.4329], ["C", 0.6667, 0.3333, 0.4329], ["C", 0.8333, 0.6667, 0.4329], ["C", 0.8333, 0.1667, 0.4329], ["Si", 1.0, 0.5, 0.3903], ["Si", 0.1667, 0.8333, 0.3903], ["Si", 0.0, 0.0, 0.3903], ["Si", 0.1667, 0.3333, 0.3903], ["Si", 0.3333, 0.6667, 0.3903], ["Si", 0.3333, 0.1667, 0.3903], ["Si", 0.5, 0.5, 0.3903], ["Si", 0.6667, 0.8333, 0.3903], ["Si", 0.5, 1.0, 0.3903], ["Si", 0.6667, 0.3333, 0.3903], ["Si", 0.8333, 0.6667, 0.3903], ["Si", 0.8333, 0.1667, 0.3903], ["C", 0.1667, 0.6667, 0.3761], ["C", 0.3333, 0.0, 0.3761], ["C", 0.1667, 0.1667, 0.3761], ["C", 0.3333, 0.5, 0.3761], ["C", 0.5, 0.8333, 0.3761], ["C", 0.5, 0.3333, 0.3761], ["C", 0.6667, 0.6667, 0.3761], ["C", 0.8333, 0.0, 0.3761], ["C", 0.6667, 0.1667, 0.3761], ["C", 0.8333, 0.5, 0.3761], ["C", 0.0, 0.8333, 0.3761], ["C", 0.0, 0.3333, 0.3761], ["H", 0.1667, 0.6667, 0.352], ["H", 0.3333, 0.0, 0.352], ["H", 0.1667, 0.1667, 0.352], ["H", 0.3333, 0.5, 0.352], ["H", 0.5, 0.8333, 0.352], ["H", 0.5, 0.3333, 0.352], ["H", 0.6667, 0.6667, 0.352], ["H", 0.8333, 0.0, 0.352], ["H", 0.6667, 0.1667, 0.352], ["H", 0.8333, 0.5, 0.352], ["H", 0.0, 0.8333, 0.352], ["H", 0.0, 0.3333, 0.352], ["Si", 0.9982, 0.4956, 0.0012], ["Si", 0.1664, 0.8347, 0.9993], ["Si", 0.9989, 0.0, 0.9995], ["Si", 0.1654, 0.33, 0.0007], ["Si", 0.333, 0.6677, 0.9997], ["Si", 0.3277, 0.166, 0.9991], ["Si", 0.4998, 0.5007, 0.999], ["Si", 0.6683, 0.8326, 0.9994], ["Si", 0.4969, 0.0001, 0.9981], ["Si", 0.6642, 0.3327, 0.999], ["Si", 0.8369, 0.6678, 0.0002], ["Si", 0.8326, 0.166, 0.9998], ["C", 0.1656, 0.6659, 0.0136], ["C", 0.3326, 0.0014, 0.0132], ["C", 0.1647, 0.165, 0.0146], ["C", 0.3332, 0.5003, 0.0134], ["C", 0.5001, 0.8344, 0.0131], ["C", 0.4978, 0.3326, 0.0128], ["C", 0.6676, 0.6656, 0.0135], ["C", 0.8327, 0.9998, 0.0136], ["C", 0.6646, 0.1664, 0.013], ["C", 0.8317, 0.4979, 0.0139], ["C", 0.0003, 0.8345, 0.014], ["C", 0.9996, 0.331, 0.0145], ["Si", 0.1666, 0.6666, 0.0564], ["Si", 0.3333, 0.0004, 0.0561], ["Si", 0.1662, 0.166, 0.0567], ["Si", 0.3335, 0.5001, 0.0564], ["Si", 0.5, 0.8338, 0.0561], ["Si", 0.4995, 0.333, 0.0561], ["Si", 0.6668, 0.6664, 0.0563], ["Si", 0.8333, 1.0, 0.0563], ["Si", 0.6659, 0.1664, 0.0561], ["Si", 0.8326, 0.4992, 0.0566], ["Si", 0.0001, 0.8337, 0.0565], ["Si", 0.9999, 0.3326, 0.0569], ["C", 0.1667, 0.5, 0.0707], ["C", 0.3333, 0.8333, 0.0707], ["C", 0.1667, 1.0, 0.0707], ["C", 0.3333, 0.3333, 0.0707], ["C", 0.5, 0.6667, 0.0707], ["C", 0.5, 0.1667, 0.0707], ["C", 0.6667, 0.5, 0.0707], ["C", 0.8333, 0.8333, 0.0707], ["C", 0.6667, 1.0, 0.0707], ["C", 0.8333, 0.3333, 0.0707], ["C", 0.0, 0.6667, 0.0707], ["C", 0.0, 0.1667, 0.0707], ["Si", 0.1667, 0.5, 0.1134], ["Si", 0.3333, 0.8333, 0.1134], ["Si", 0.1667, 1.0, 0.1134], ["Si", 0.3333, 0.3333, 0.1134], ["Si", 0.5, 0.6667, 0.1134], ["Si", 0.5, 0.1667, 0.1134], ["Si", 0.6667, 0.5, 0.1134], ["Si", 0.8333, 0.8333, 0.1134], ["Si", 0.6667, 1.0, 0.1134], ["Si", 0.8333, 0.3333, 0.1134], ["Si", 0.0, 0.6667, 0.1134], ["Si", 0.0, 0.1667, 0.1134], ["C", 0.1667, 0.6667, 0.1276], ["C", 0.3333, 0.0, 0.1276], ["C", 0.1667, 0.1667, 0.1276], ["C", 0.3333, 0.5, 0.1276], ["C", 0.5, 0.8333, 0.1276], ["C", 0.5, 0.3333, 0.1276], ["C", 0.6667, 0.6667, 0.1276], ["C", 0.8333, 0.0, 0.1276], ["C", 0.6667, 0.1667, 0.1276], ["C", 0.8333, 0.5, 0.1276], ["C", 0.0, 0.8333, 0.1276], ["C", 0.0, 0.3333, 0.1276], ["Si", 0.1667, 0.6667, 0.1701], ["Si", 0.3333, 0.0, 0.1701], ["Si", 0.1667, 0.1667, 0.1701], ["Si", 0.3333, 0.5, 0.1701], ["Si", 0.5, 0.8333, 0.1701], ["Si", 0.5, 0.3333, 0.1701], ["Si", 0.6667, 0.6667, 0.1701], ["Si", 0.8333, 0.0, 0.1701], ["Si", 0.6667, 0.1667, 0.1701], ["Si", 0.8333, 0.5, 0.1701], ["Si", 0.0, 0.8333, 0.1701], ["Si", 0.0, 0.3333, 0.1701], ["C", 1.0, 0.5, 0.1841], ["C", 0.1667, 0.8333, 0.1841], ["C", 0.0, 0.0, 0.1841], ["C", 0.1667, 0.3333, 0.1841], ["C", 0.3333, 0.6667, 0.1841], ["C", 0.3333, 0.1667, 0.1841], ["C", 0.5, 0.5, 0.1841], ["C", 0.6667, 0.8333, 0.1841], ["C", 0.5, 1.0, 0.1841], ["C", 0.6667, 0.3333, 0.1841], ["C", 0.8333, 0.6667, 0.1841], ["C", 0.8333, 0.1667, 0.1841], ["Si", 1.0, 0.5, 0.2268], ["Si", 0.1667, 0.8333, 0.2268], ["Si", 0.0, 0.0, 0.2268], ["Si", 0.1667, 0.3333, 0.2268], ["Si", 0.3333, 0.6667, 0.2268], ["Si", 0.3333, 0.1667, 0.2268], ["Si", 0.5, 0.5, 0.2268], ["Si", 0.6667, 0.8333, 0.2268], ["Si", 0.5, 1.0, 0.2268], ["Si", 0.6667, 0.3333, 0.2268], ["Si", 0.8333, 0.6667, 0.2268], ["Si", 0.8333, 0.1667, 0.2268], ["C", 0.1667, 0.6667, 0.241], ["C", 0.3333, 0.0, 0.241], ["C", 0.1667, 0.1667, 0.241], ["C", 0.3333, 0.5, 0.241], ["C", 0.5, 0.8333, 0.241], ["C", 0.5, 0.3333, 0.241], ["C", 0.6667, 0.6667, 0.241], ["C", 0.8333, 0.0, 0.241], ["C", 0.6667, 0.1667, 0.241], ["C", 0.8333, 0.5, 0.241], ["C", 0.0, 0.8333, 0.241], ["C", 0.0, 0.3333, 0.241], ["H", 0.1667, 0.6667, 0.2651], ["H", 0.3333, 0.0, 0.2651], ["H", 0.1667, 0.1667, 0.2651], ["H", 0.3333, 0.5, 0.2651], ["H", 0.5, 0.8333, 0.2651], ["H", 0.5, 0.3333, 0.2651], ["H", 0.6667, 0.6667, 0.2651], ["H", 0.8333, 0.0, 0.2651], ["H", 0.6667, 0.1667, 0.2651], ["H", 0.8333, 0.5, 0.2651], ["H", 0.0, 0.8333, 0.2651], ["H", 0.0, 0.3333, 0.2651], ["O", 0.0146, 0.0074, 0.6556], ["O", 0.9909, 0.4827, 0.9639], ["O", 0.6479, 0.1578, 0.9125], ["Zr", 0.4459, 0.8557, 0.6865], ["O", 0.8052, 0.2817, 0.8294], ["O", 0.1499, 0.5463, 0.9098], ["Er", 0.5567, 0.1229, 0.745], ["O", 0.7187, 0.6826, 0.8974], ["O", 0.5495, 0.1541, 0.856], ["Zr", 0.2841, 0.4914, 0.9335], ["Zr", 0.7997, 0.8699, 0.8716], ["Zr", 0.0478, 0.4206, 0.7477], ["O", 0.987, 0.3187, 0.7078], ["O", 0.2644, 0.8756, 0.8289], ["Zr", 0.2659, 0.3247, 0.8201], ["O", 0.8907, 0.0188, 0.7196], ["O", 0.4728, 0.4559, 0.7142], ["O", 0.8345, 0.1776, 0.9629], ["O", 0.1348, 0.6184, 0.7765], ["Zr", 0.0702, 0.0765, 0.7471], ["O", 0.2542, 0.4982, 0.7338], ["O", 0.6789, 0.3456, 0.7208], ["O", 0.9918, 0.9853, 0.8938], ["O", 0.7848, 0.0197, 0.8402], ["O", 0.3917, 0.1012, 0.7106], ["O", 0.4776, 0.3844, 0.8384], ["Zr", 0.6149, 0.3123, 0.8265], ["O", 0.6667, 0.9344, 0.8919], ["Zr", 0.9521, 0.5242, 0.809], ["O", 0.5263, 0.3922, 0.9046], ["O", 0.5967, 0.9909, 0.7158], ["O", 0.1873, 0.3085, 0.9058], ["O", 0.1593, 0.3246, 0.6552], ["O", 0.4977, 0.4997, 0.6557], ["O", 0.8448, 0.9133, 0.7817], ["O", 0.167, 0.1751, 0.7078], ["Zr", 0.7866, 0.7285, 0.8062], ["O", 0.8376, 0.5007, 0.9161], ["Er", 0.4657, 0.1716, 0.9285], ["Er", 0.6809, 0.8811, 0.744], ["O", 0.6704, 0.8289, 0.9628], ["O", 0.517, 0.1934, 0.7902], ["O", 0.0142, 0.5134, 0.6528], ["O", 0.4946, 0.9967, 0.6534], ["O", 0.1648, 0.8307, 0.9629], ["O", 0.6614, 0.3356, 0.9607], ["O", 0.0928, 0.5544, 0.8416], ["Zr", 0.3077, 0.0303, 0.7991], ["O", 0.6416, 0.7009, 0.8413], ["O", 0.5133, 0.7176, 0.7033], ["Zr", 0.5154, 0.5355, 0.8727], ["O", 0.4917, 0.9999, 0.9608], ["O", 0.5019, 0.5037, 0.9615], ["O", 0.3153, 0.1679, 0.9617], ["Zr", 0.7156, 0.1287, 0.8701], ["O", 0.0638, 0.2681, 0.8339], ["Er", 0.0476, 0.6576, 0.9346], ["Zr", 0.1401, 0.7845, 0.7456], ["O", 0.9737, 0.5637, 0.726], ["O", 0.7816, 0.5279, 0.827], ["O", 0.2959, 0.4982, 0.7957], ["Zr", 0.8299, 0.3121, 0.9327], ["O", 0.8111, 0.6592, 0.655], ["O", 0.3292, 0.1631, 0.6542], ["O", 0.3133, 0.4809, 0.8566], ["Zr", 0.6818, 0.547, 0.9327], ["O", 0.0638, 0.8941, 0.7199], ["O", 0.138, 0.9575, 0.7722], ["O", 0.9323, 0.835, 0.8401], ["O", 0.2303, 0.1158, 0.8309], ["O", 0.7591, 0.6903, 0.7211], ["Zr", 0.7748, 0.5408, 0.7445], ["O", 0.0057, 0.0084, 0.9627], ["O", 0.4535, 0.628, 0.908], ["O", 0.3425, 0.6699, 0.6554], ["Er", 0.339, 0.7214, 0.7994], ["O", 0.688, 0.0561, 0.7741], ["Zr", 0.6639, 0.6761, 0.6812], ["Er", 0.4976, 0.3012, 0.6866], ["O", 0.8464, 0.6623, 0.963], ["O", 0.0153, 0.2253, 0.7684], ["Er", 0.1484, 0.9522, 0.8624], ["O", 0.8467, 0.1843, 0.6553], ["Zr", 0.1049, 0.4134, 0.8699], ["Zr", 0.2024, 0.9875, 0.6855], ["O", 0.6709, 0.3371, 0.6549], ["O", 0.6724, 0.8357, 0.6546], ["Er", 0.3105, 0.4911, 0.6871], ["O", 0.169, 0.3245, 0.9636], ["O", 0.8684, 0.378, 0.7751], ["O", 0.6307, 0.5382, 0.7757], ["O", 0.1745, 0.8485, 0.6533], ["Er", 0.5387, 0.8519, 0.9336], ["Zr", 0.4207, 0.4959, 0.7592], ["Zr", 0.1329, 0.1178, 0.9288], ["O", 0.2989, 0.2733, 0.7753], ["Er", 0.8625, 0.3966, 0.684], ["O", 0.9208, 0.6718, 0.7787], ["Zr", 0.8532, 0.1443, 0.8015], ["Zr", 0.9817, 0.1458, 0.683], ["O", 0.2619, 0.8139, 0.7086], ["O", 0.2585, 0.0491, 0.9055], ["O", 0.506, 0.7138, 0.771], ["O", 0.3491, 0.8997, 0.7685], ["O", 0.9042, 0.2779, 0.8911], ["O", 0.3362, 0.6683, 0.962]]}, "definitions": "The barrier for holes is the channel's valence edge less the insulator's, and that for electrons is the insulator's conduction edge less the channel's. By our own rule, the glass's valence edge passes over one filled level for every 20 anions, which in oxides usually puts it 0.2 to 0.7 eV under the highest, and with nitrogen can put it further. Its conduction edge passes over up to as many empty levels that are spread over fewer than ten atoms.", "run_times": ["r²SCAN and HSE06 on the channel's crystal in our DFT code (8 atoms): 8 s on 16 vCPUs (Intel Xeon).", "melt, quench and vibrations of the glass with PET-MAD, 6 runs (97 atoms): 1,962 to 2,021 s each on 4 vCPUs (AMD EPYC).", "r²SCAN relaxation of the glass in our DFT code, 6 runs (97 atoms): 93 to 653 s each on 16 vCPUs (AMD EPYC, Intel Xeon).", "levels of the glass in our DFT code, once with HSE06 and twice with dielectric-dependent PBE0, 6 runs (97 atoms): 244 to 417 s each on 16 vCPUs (AMD EPYC, Intel Xeon).", "melt and quench of the insulator on the channel with PET-MAD, 10 runs (274 atoms): 633 to 9,001 s each on 16 vCPUs (AMD EPYC, Intel Xeon).", "r²SCAN relaxation of the stack in our DFT code, 10 runs (370 atoms): 206 to 594 s each on 16 vCPUs (AMD EPYC, Intel Xeon)."]}